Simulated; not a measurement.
{"material": "amorphous Zr₀.₇Al₀.₃O₁.₈₅ on monolayer WS₂", "family": "amorphous insulators on monolayer channels", "design": {"channel": "WS2", "host": "Zr", "guest": "Al", "share": 0.3, "nitrogen": 0}, "what": "one cell of amorphous Zr₀.₇Al₀.₃O₁.₈₅", "formula": "Al12Zr28O74", "method": "Quenched from the melt with the learned potential PET-MAD, which also gave the vibrations, and relaxed with its cell in r²SCAN (our DFT code). The gap with vibrations is from one snapshot, so its difference from the gap at rest is noisy. A gap is at Γ. It passes over one filled level for every 20 anions, and up to as many empty ones that are spread over fewer than ten atoms. The optical permittivity is from r²SCAN in VASP.", "check_against_measurements": {"summary": "This method failed its check, against 20 barriers for holes by photoemission on MoS₂ and WS₂ of one or more layers. A change of insulator was 1.31 eV off (root mean square), where 0.5 was allowed and predicting no change gives 1.28. The values were 1.0 eV off, and the worst, one each of TiO₂ and ZnO, 2.5 eV. Three changes of channel on silica were 0.95 eV off, against 0.57. Six conduction edges by internal photoemission were from 0.4 eV too low to 1.4 eV too high. These figures are from before hydrogen was tethered to the anions in the melt. The channel's gap, which the barrier for electrons subtracts, is unchecked, as are the density, the permittivity and the bonds.", "properties": {}}, "caveats": ["By our own rule, a cell is partly crystallised if its cations' strongest Bragg peak is over half a perfect crystal's. Glassy ones have 0.15 to 0.4 of it, and some lie between.", "The hybrid's gaps of these glasses can miss those of real films by about 2 eV either way. Silica's is 9.9 eV against a measured 8.9 (Afanas'ev and Stesmans, 2000)."], "quench_ps": 14.4, "partly_crystallised": false, "density_g_cm3": 4.824, "optical_permittivity_zz": 4.182, "gap_ev": {"r2scan": 4.334, "hse06": 5.446, "dielectric_dependent_pbe0": 6.107, "dielectric_dependent_pbe0_with_vibrations": 5.989}, "cations": {"Al": {"anions_around": 4.583, "median_bond_angstrom": 1.802}, "Zr": {"anions_around": 6.75, "median_bond_angstrom": 2.141}}, "largest_force_left_ev_angstrom": 0.041, "structure_from_learned_potential": {"lattice_angstrom": [[11.195, 0.0, 0.0], [0.0, 11.195, 0.0], [0.0, 0.0, 11.195]], "sites_fractional": [["O", 0.58, 0.0483, 0.3125], ["O", 0.712, 0.1354, 0.5115], ["O", 0.6473, 0.6371, 0.0735], ["Zr", 0.8375, 0.0013, 0.5292], ["Al", 0.7405, 0.2854, 0.1009], ["O", 0.6012, 0.2643, 0.6956], ["O", 0.2455, 0.8141, 0.8594], ["Zr", 0.9211, 0.0362, 0.1933], ["Zr", 0.434, 0.5504, 0.8095], ["O", 0.0771, 0.4865, 0.741], ["Al", 0.0514, 0.4927, 0.3465], ["O", 0.0605, 0.1065, 0.0485], ["O", 0.1837, 0.728, 0.6526], ["Al", 0.3013, 0.5303, 0.2701], ["Zr", 0.4023, 0.8034, 0.3716], ["Al", 0.7889, 0.4104, 0.3456], ["Zr", 0.1099, 0.6523, 0.8142], ["O", 0.8502, 0.4366, 0.6624], ["Zr", 0.5252, 0.4776, 0.5165], ["O", 0.7208, 0.2868, 0.257], ["O", 0.9483, 0.8871, 0.6255], ["O", 0.2493, 0.2826, 0.0046], ["Zr", 0.1297, 0.2561, 0.1495], ["Zr", 0.4059, 0.2253, 0.6788], ["O", 0.6994, 0.54, 0.3379], ["O", 0.6154, 0.3031, 0.0048], ["O", 0.2516, 0.1749, 0.5156], ["Al", 0.6191, 0.4803, 0.0181], ["O", 0.0278, 0.0979, 0.4761], ["Zr", 0.9211, 0.1697, 0.8887], ["O", 0.6479, 0.5769, 0.618], ["O", 0.0396, 0.2656, 0.8037], ["O", 0.0324, 0.5446, 0.4939], ["O", 0.9548, 0.6829, 0.1309], ["O", 0.0078, 0.8111, 0.878], ["Zr", 0.9403, 0.512, 0.068], ["Zr", 0.3123, 0.2879, 0.3811], ["O", 0.2441, 0.1439, 0.2602], ["O", 0.7034, 0.8817, 0.5347], ["O", 0.8949, 0.1331, 0.664], ["O", 0.1892, 0.9693, 0.5992], ["O", 0.8759, 0.3239, 0.4473], ["O", 0.0969, 0.5456, 0.9687], ["Zr", 0.078, 0.7753, 0.2408], ["O", 0.7603, 0.8188, 0.9749], ["O", 0.0666, 0.0311, 0.8112], ["O", 0.4623, 0.1333, 0.0647], ["O", 0.2447, 0.2701, 0.7346], ["O", 0.9495, 0.6623, 0.6893], ["O", 0.7107, 0.7522, 0.7536], ["Zr", 0.3118, 0.8738, 0.6917], ["Zr", 0.1564, 0.3845, 0.8787], ["O", 0.394, 0.6543, 0.2475], ["O", 0.8439, 0.0022, 0.8618], ["Zr", 0.7713, 0.2726, 0.6281], ["O", 0.3874, 0.0375, 0.7487], ["O", 0.9837, 0.1943, 0.2569], ["O", 0.1524, 0.5892, 0.2729], ["O", 0.122, 0.3457, 0.3449], ["Al", 0.4369, 0.0754, 0.9076], ["Zr", 0.5838, 0.6213, 0.2398], ["O", 0.9743, 0.7593, 0.3851], ["Al", 0.0015, 0.4443, 0.613], ["O", 0.6671, 0.3671, 0.4766], ["O", 0.5328, 0.8941, 0.9676], ["O", 0.5005, 0.6537, 0.4607], ["O", 0.4395, 0.6749, 0.9673], ["O", 0.9675, 0.8983, 0.0805], ["O", 0.3599, 0.4639, 0.4053], ["O", 0.6392, 0.5446, 0.8638], ["O", 0.0582, 0.3063, 0.5662], ["O", 0.5979, 0.7989, 0.3047], ["Zr", 0.61, 0.7334, 0.9147], ["Zr", 0.6046, 0.215, 0.3861], ["Zr", 0.4143, 0.0585, 0.2214], ["Zr", 0.1093, 0.1595, 0.6537], ["O", 0.3047, 0.9988, 0.9809], ["O", 0.0725, 0.9588, 0.2756], ["Al", 0.6155, 0.2402, 0.8538], ["Zr", 0.1874, 0.0044, 0.416], ["O", 0.3645, 0.9894, 0.3884], ["Al", 0.9051, 0.7641, 0.0009], ["O", 0.9236, 0.4666, 0.2582], ["Al", 0.0079, 0.2468, 0.415], ["O", 0.4305, 0.845, 0.5565], ["O", 0.8758, 0.6161, 0.9201], ["O", 0.7393, 0.9686, 0.1586], ["Al", 0.684, 0.9292, 0.3016], ["Zr", 0.1268, 0.9479, 0.9748], ["O", 0.8165, 0.1538, 0.0518], ["Zr", 0.7891, 0.5872, 0.7528], ["O", 0.4565, 0.2419, 0.2708], ["O", 0.4784, 0.7274, 0.7506], ["O", 0.8308, 0.9806, 0.3511], ["O", 0.462, 0.2692, 0.4973], ["O", 0.7788, 0.262, 0.8309], ["O", 0.7778, 0.4332, 0.0602], ["O", 0.6023, 0.0838, 0.8758], ["Zr", 0.3602, 0.8189, 0.0244], ["O", 0.0193, 0.3437, 0.0308], ["O", 0.4351, 0.4369, 0.6657], ["O", 0.1885, 0.8115, 0.0898], ["Zr", 0.0356, 0.7302, 0.547], ["Zr", 0.4246, 0.3197, 0.0727], ["Al", 0.9523, 0.9232, 0.7769], ["O", 0.5335, 0.4557, 0.1609], ["O", 0.2642, 0.5422, 0.8285], ["O", 0.4571, 0.4478, 0.9522], ["Zr", 0.7054, 0.9888, 0.9852], ["O", 0.446, 0.2343, 0.8584], ["O", 0.4052, 0.8822, 0.1909], ["O", 0.2159, 0.8094, 0.3869], ["O", 0.287, 0.3882, 0.196], ["Zr", 0.5917, 0.7541, 0.6005]]}, "structure_after_r2scan": {"lattice_angstrom": [[11.115, -0.079, -0.008], [-0.079, 11.405, -0.04], [-0.008, -0.04, 11.031]], "sites_fractional": [["O", 0.5768, 0.0491, 0.3031], ["O", 0.716, 0.1362, 0.5043], ["O", 0.6524, 0.6343, 0.0759], ["Zr", 0.8354, 0.0001, 0.5313], ["Al", 0.7454, 0.2865, 0.0951], ["O", 0.5979, 0.2561, 0.6924], ["O", 0.2613, 0.8423, 0.8686], ["Zr", 0.923, 0.0344, 0.1925], ["Zr", 0.4285, 0.5506, 0.8077], ["O", 0.0537, 0.4772, 0.753], ["Al", 0.051, 0.4911, 0.349], ["O", 0.0602, 0.1074, 0.0507], ["O", 0.1799, 0.7339, 0.6671], ["Al", 0.302, 0.5296, 0.2675], ["Zr", 0.4016, 0.8062, 0.3723], ["Al", 0.7849, 0.4111, 0.3486], ["Zr", 0.0942, 0.6397, 0.8154], ["O", 0.8423, 0.4335, 0.6599], ["Zr", 0.5314, 0.4803, 0.509], ["O", 0.7205, 0.2896, 0.2535], ["O", 0.9514, 0.8851, 0.6204], ["O", 0.2494, 0.2783, 0.0042], ["Zr", 0.1271, 0.2572, 0.1501], ["Zr", 0.4047, 0.2311, 0.676], ["O", 0.6868, 0.5345, 0.3472], ["O", 0.6174, 0.3101, 0.0003], ["O", 0.2556, 0.1764, 0.5208], ["Al", 0.6231, 0.4801, 0.018], ["O", 0.03, 0.1022, 0.4757], ["Zr", 0.9175, 0.1601, 0.8807], ["O", 0.6528, 0.5799, 0.6111], ["O", 0.0453, 0.2567, 0.812], ["O", 0.0397, 0.5428, 0.4989], ["O", 0.9574, 0.6869, 0.1299], ["O", 0.0145, 0.8089, 0.8757], ["Zr", 0.9453, 0.5159, 0.071], ["Zr", 0.3128, 0.2896, 0.3802], ["O", 0.2383, 0.1445, 0.2636], ["O", 0.6999, 0.8877, 0.5473], ["O", 0.8976, 0.1338, 0.6656], ["O", 0.1878, 0.9711, 0.5994], ["O", 0.8807, 0.3319, 0.4486], ["O", 0.1075, 0.5467, 0.9761], ["Zr", 0.0813, 0.7721, 0.2447], ["O", 0.7622, 0.8146, 0.9758], ["O", 0.0684, 0.0278, 0.8125], ["O", 0.4741, 0.1414, 0.0655], ["O", 0.2464, 0.2824, 0.7348], ["O", 0.9463, 0.6602, 0.6826], ["O", 0.7126, 0.7474, 0.7547], ["Zr", 0.3095, 0.88, 0.693], ["Zr", 0.1597, 0.3834, 0.8802], ["O", 0.3921, 0.6556, 0.2445], ["O", 0.8417, 0.9933, 0.8514], ["Zr", 0.7691, 0.2694, 0.6264], ["O", 0.3765, 0.0446, 0.7559], ["O", 0.9785, 0.1932, 0.258], ["O", 0.1521, 0.586, 0.2723], ["O", 0.1199, 0.3463, 0.3447], ["Al", 0.4322, 0.0835, 0.9115], ["Zr", 0.5819, 0.6231, 0.2417], ["O", 0.9702, 0.7504, 0.384], ["Al", 0.9953, 0.4393, 0.6105], ["O", 0.6679, 0.362, 0.4759], ["O", 0.5368, 0.8864, 0.9699], ["O", 0.4981, 0.6569, 0.4598], ["O", 0.4381, 0.6718, 0.9699], ["O", 0.9683, 0.9026, 0.0732], ["O", 0.3635, 0.4637, 0.4023], ["O", 0.6402, 0.5435, 0.8638], ["O", 0.0595, 0.3055, 0.5703], ["O", 0.6011, 0.7997, 0.3055], ["Zr", 0.6116, 0.7283, 0.9158], ["Zr", 0.6025, 0.2119, 0.3794], ["Zr", 0.4018, 0.0572, 0.2082], ["Zr", 0.111, 0.161, 0.6558], ["O", 0.3112, 0.0081, 0.0148], ["O", 0.071, 0.9537, 0.2782], ["Al", 0.6146, 0.2365, 0.8529], ["Zr", 0.1867, 0.0076, 0.4172], ["O", 0.3618, 0.9895, 0.3844], ["Al", 0.9091, 0.766, 0.9989], ["O", 0.9188, 0.4734, 0.2621], ["Al", 0.0066, 0.2472, 0.4152], ["O", 0.4325, 0.8487, 0.5589], ["O", 0.8896, 0.6176, 0.9155], ["O", 0.7426, 0.9708, 0.1533], ["Al", 0.6802, 0.9327, 0.2941], ["Zr", 0.1317, 0.9514, 0.9794], ["O", 0.8148, 0.154, 0.0449], ["Zr", 0.7875, 0.5847, 0.7478], ["O", 0.4514, 0.2387, 0.2677], ["O", 0.4803, 0.722, 0.751], ["O", 0.8283, 0.9759, 0.3516], ["O", 0.4623, 0.2706, 0.4937], ["O", 0.7777, 0.2569, 0.8262], ["O", 0.7831, 0.4337, 0.0565], ["O", 0.5981, 0.0823, 0.8759], ["Zr", 0.3625, 0.8149, 0.0278], ["O", 0.0232, 0.3508, 0.0377], ["O", 0.4449, 0.4376, 0.6634], ["O", 0.1886, 0.8124, 0.0923], ["Zr", 0.0394, 0.7306, 0.5455], ["Zr", 0.4264, 0.3209, 0.0709], ["Al", 0.9582, 0.9167, 0.7748], ["O", 0.5322, 0.4581, 0.1598], ["O", 0.2559, 0.5404, 0.8118], ["O", 0.4488, 0.448, 0.9484], ["Zr", 0.704, 0.983, 0.9785], ["O", 0.4457, 0.2367, 0.8607], ["O", 0.41, 0.8808, 0.1947], ["O", 0.2128, 0.8066, 0.3944], ["O", 0.2863, 0.388, 0.1953], ["Zr", 0.5913, 0.754, 0.6012]]}, "run_times": ["r²SCAN and HSE06 on the channel in our DFT code, 2 runs (3 to 12 atoms): 22 to 28 s each on 16 vCPUs (AMD EPYC, Intel Xeon).", "melt, quench and vibrations of the glass with PET-MAD, 6 runs (114 atoms): 1,701 to 1,749 s each on 4 vCPUs (AMD EPYC).", "r²SCAN relaxation of the glass in our DFT code, 6 runs (114 atoms): 88 to 669 s each on 16 vCPUs (AMD EPYC).", "levels of the glass in our DFT code, once with HSE06 and twice with dielectric-dependent PBE0, 6 runs (114 atoms): 209 to 320 s each on 16 vCPUs (AMD EPYC).", "melt and quench of the film with PET-MAD, 16 runs (126 atoms): 695 to 2,047 s each on 4 vCPUs (AMD EPYC, Intel Xeon).", "relaxation of the sheet on the film with PET-MAD and D3, 16 runs (162 atoms): 401 to 667 s each on 4 vCPUs (AMD EPYC).", "r²SCAN+rVV10 relaxation of the stack in our DFT code, 16 runs (162 atoms): 51 to 120 s each on 16 vCPUs (AMD EPYC, Intel Xeon)."]}